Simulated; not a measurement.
{"formula": "Rb2AuSbBr6", "space_group": "P1", "property": "Mössbauer parameters", "of": {"nucleus": "121Sb"}, "method": {"name": "r²SCAN+rVV10", "program": "dft", "known_error": "In our tests its isomer shifts missed 16 measured ones by 0.5 mm/s on average, and its quadrupole couplings missed 83 measured ones of various elements, three of them Sb's, by 10% in the median."}, "notes": ["The parameters are for atoms at rest. Velocities are for the γ ray of 37.13 keV. The coupling is eQVzz, for the ground level's tabulated quadrupole moment Q of −543 mb (Stone, IAEA, INDC(NDS)-0833, 2021).", "The isomer shift is against InSb, from the density at the nucleus by a straight line that is fitted to the measured shifts of 16 sites. In our tests that line put InSb itself at +0.47 mm/s, and not at zero. How well it ranks similar crystals hasn't been tested.", "Spin–orbit coupling is left out, which can move the gradients at and beside Au and Sb. In our tests it moved some heavy elements' by next to nothing, and Bi's in Bi₂Se₃ by over half.", "The remaining notes are on the crystal's structure and ground state.", "In our tests on compounds of Rh, Ir, Pd, Pt or Au with oxygen or a halogen, the gap in r²SCAN+rVV10 was typically 30 to 50% narrower than HSE06's, which may itself be too wide."], "caution": "The crystal's structure or ground state is in some doubt; see the notes after the results.", "structure": {"cell": {"a": 8.109, "b": 7.955, "c": 7.69, "alpha": 120.12, "beta": 90.25, "gamma": 119.64}, "sites": [["Rb", "1a", 0, 0, 0], ["Rb", "1a", 0.4538, 0.9754, 0.4503], ["Au", "1a", 0.2172, 0.5297, 0.5511], ["Sb", "1a", 0.7499, 0.5092, 0.2204], ["Br", "1a", 0.0439, 1.0019, 0.4624], ["Br", "1a", 0.4423, 0.0314, 0.0205], ["Br", "1a", 0.5542, 0.5257, 0.9605], ["Br", "1a", 0.5537, 0.6463, 0.5526], ["Br", "1a", 0.8927, 0.4588, 0.5525], ["Br", "1a", 0.9861, 0.4295, 0.0039]], "relaxed_in": "r²SCAN+rVV10", "starting_structure": "a calculated one from the Alexandria database"}, "values": {"sites": {"Sb": {"isomer_shift_mm_per_s": -8.91, "quadrupole_coupling_mm_per_s": -1.53, "Vzz_1e21_V_per_m2": 3.5, "asymmetry": 0.36, "Vzz_axis": "at 56° to its shortest bond (to Br)"}}}, "ground_state": {"method": "r²SCAN+rVV10", "program": "dft", "energy_above_hull_meV_per_atom": 62, "magnetic_order": "none"}, "notes_on_the_results": {"notes": ["By Löwdin's projections, Sb's valence shell holds 1.94 s and 2.17 p electrons, of which the p orbital along the axis of Vzz holds 0.70 electrons, and the two across it 0.74 each on average. These counts move charge from anions to cations, so they compare only between sites with like neighbours, and to about 0.03 electron. In our tests an imbalance of under 0.2 electron followed the gradient poorly. In a few test crystals an s electron was worth about −19 mm/s of shift, and a p electron +1.", "The remaining notes are on the crystal's structure and ground state.", "The crystal's relaxation moved far from the starting structure."]}, "run_times": {"this_property": ["r²SCAN+rVV10 single point with electric field gradients (10 atoms, 5×5×5 k-mesh): 8 s on 16 vCPUs (AMD EPYC).", "r²SCAN+rVV10 single point (10 atoms, 5×5×5 k-mesh): 12 s on 16 vCPUs (AMD EPYC).", "Together these used 5.3 vCPU-minutes."]}}